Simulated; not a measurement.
{"material": "amorphous SiO₂/largely crystalline HfO₂ with an oxide layer of 75% Al and 25% Sr", "family": "dipole layers between amorphous silica and largely crystalline hafnia", "design": {"dopant": "Al", "codopant": "Sr", "share": 25}, "added_cations_1e14_per_cm2": {"Al": 5.44, "Sr": 1.81}, "method": "Learned potentials made this structure. NEP89 quenched the two films, and PET-MAD relaxed them, and then, with every mass set to 25 u, melted the middle of the stack at 5000 K, held it at 3200 K for 4.5 ps, cooled it to 1400 K in 9 ps and then to 100 K, and relaxed it. r²SCAN at 500 eV (PAW, Γ point, dipole correction) then relaxed it for up to 12 steps, towards 0.12 eV/Å. Atoms tagged 0 stayed where the potentials put them, and those tagged 2 moved as one body. The undoped stacks' and crystalline oxides' values were calculated beforehand in the DFT code, with the same PAW files. A threshold shift is the vacuum step of a blank, which is the same stack with a layer of HfO₂, less this stack's.", "check_against_measurements": "This method missed its check: for six elements, differences between mean shifts were 0.32 V off, where 0.25 was allowed and predicting no change gives 0.44. That supports a large change's direction, and not its size. The other quantities are unchecked. Measured with Al alone, in other stacks: +40 mV for each 10¹⁴/cm² (Suarez-Segovia et al., IEEE Electron Device Letters), and +0.12 V for 0.56 nm of its oxide (Zheng et al., IEEE Transactions on Electron Devices, 2022). Measured with Sr alone, in other stacks: the most negative of five caps of unknown dose (Kirsch et al., Applied Physics Letters, 2008), whose shifts were 0.25 to 0.6 V in size (Sivasubramani et al., VLSI Symposium 2007).", "limits": "There is no silicon channel, gate metal or fixed charge, and the layer was put at the interface by hand. The potentials have no explicit long-range electrostatics. PET-MAD's energies favour large dipoles more than r²SCAN's do, so it probably exaggerates differences between layers. The slab's free faces can set its gap. The melt's height is fixed by an assumed volume for each oxide, which the added thickness mostly repeats.", "note": "This is one small glass. Its step scatters from glass to glass by 0.6 to 1.2 V, depending on the layer, so only the mean of many is a prediction. A state's shares are as the DFT code divides it among the atoms, and another division would give other shares.", "zero_of_the_shifts": "The blank only adds HfO₂ to HfO₂, which should shift nothing, yet its vacuum step lies 0.26 ± 0.05 V from that of the stack with no layer, for an unknown cause. So the zero of these shifts is unsure by about that much, and those from the blank were mostly more negative than the measured ones. This layer's mean shift is negative from the blank and positive from the stack with no layer, so the calculation doesn't show which way it moves a threshold.", "threshold_shift_of_all_cells_V": {"mean": -0.218, "standard_error": 0.081, "cells": 128, "mean_from_the_stack_with_no_layer": 0.046}, "r2SCAN": {"vacuum_step_hafnia_less_silica_eV": -1.488, "slab_gap_eV": 3.793, "highest_filled_state_shares": {"O": 0.94, "Si": 0.03, "Hf": 0.02, "Al": 0.0, "Sr": 0.01}, "lowest_empty_state_shares": {"O": 0.43, "Si": 0.0, "Hf": 0.56, "Al": 0.0, "Sr": 0.0}, "threshold_shift_V": -0.435, "largest_force_left_eV_per_angstrom": 0.1, "dopants": {"Al": {"effective_coordination_number": 4.06, "oxygen_bond_angstrom": 1.8, "share_of_its_oxygens_on_Si": 0.5, "share_of_its_oxygens_on_Hf": 0.5}, "Sr": {"effective_coordination_number": 4.67, "oxygen_bond_angstrom": 2.484, "share_of_its_oxygens_on_Si": 1.0, "share_of_its_oxygens_on_Hf": 0.0}}, "Si_O_Si_bridges": 38, "oxygens_on_one_Si": 20, "O_O_bonds": 0}, "structure_from_the_learned_potentials": {"cell_angstrom": [10.5, 10.5, 29.0], "elements": "O O O O O Si O Si O O O O Si O Si O Si O Si O O O O Si O Si Si Si O Si O O O Si O Si Si O Si Si O O Si O O Si O Si O O O O O O O Si Si O O O O Si O O O O O O Si O O Si O O O O Hf O Hf Hf Hf Hf O O O O O O O Hf O O O O O O Hf O Hf Hf O O O O O O Hf O O O O Hf O Hf O O O Hf O Hf O O O O Hf O O O O O Hf Hf Hf O O Hf Hf O O Hf O Hf Hf Hf Al O O O Sr O O Al Al Al O Sr O O Al Al O O O", "tags": "1110100010101001100111111110100100011111110100100011001110100000010000101121112222212122212111212212111121221121212122222211221222121111121121121111111111111111111", "positions_angstrom": [[6.567, 4.729, 11.273], [2.138, 8.018, 10.252], [5.268, 6.993, 11.015], [7.817, 4.798, 8.226], [0.811, 2.73, 10.022], [1.522, 1.25, 6.475], [5.402, 3.393, 7.969], [4.64, 0.647, 6.606], [4.427, 6.602, 17.626], [2.52, 8.545, 5.655], [4.183, 4.689, 10.029], [1.077, 5.396, 6.956], [4.904, 10.426, 9.613], [9.558, 6.74, 8.187], [8.636, 4.002, 7.07], [9.733, 0.42, 11.989], [1.42, 8.043, 11.729], [3.071, 0.876, 6.361], [10.462, 2.067, 8.828], [1.341, 9.444, 12.563], [10.342, 7.652, 11.484], [7.424, 6.976, 9.439], [5.197, 2.69, 12.608], [9.002, 7.409, 12.375], [7.265, 1.307, 11.42], [8.77, 7.614, 15.303], [6.129, 10.21, 18.605], [1.106, 8.886, 6.372], [8.924, 5.902, 12.877], [4.436, 5.568, 5.974], [0.708, 10.421, 5.912], [9.228, 1.32, 9.632], [4.964, 9.688, 5.972], [10.241, 6.297, 6.768], [1.336, 2.779, 5.869], [6.206, 0.485, 15.018], [5.137, 5.379, 11.195], [7.269, 9.075, 18.887], [3.862, 3.484, 13.013], [5.846, 1.289, 12.152], [2.195, 6.907, 12.522], [9.212, 5.201, 10.459], [2.011, 4.146, 6.502], [5.788, 0.301, 13.423], [1.316, 8.785, 7.999], [4.153, 4.334, 8.454], [10.436, 0.644, 14.679], [5.995, 3.208, 6.444], [0.04, 7.7, 5.99], [4.352, 5.691, 7.595], [9.33, 8.335, 13.808], [7.682, 1.122, 15.056], [7.597, 3.036, 6.339], [9.241, 5.176, 6.1], [3.274, 10.104, 9.588], [8.867, 1.56, 11.244], [6.598, 7.82, 10.501], [9.753, 3.099, 7.811], [7.656, 8.075, 11.743], [5.626, 4.54, 5.58], [3.855, 8.33, 7.894], [4.02, 8.399, 6.264], [4.667, 7.1, 5.528], [5.421, 1.825, 5.84], [1.115, 1.322, 8.02], [5.948, 9.218, 9.895], [2.792, 3.655, 7.855], [5.012, 0.698, 8.19], [2.661, 8.774, 8.916], [3.067, 4.83, 5.46], [4.818, 0.848, 10.943], [8.626, 5.834, 9.155], [2.545, 3.036, 12.272], [6.135, 3.068, 19.293], [2.349, 2.013, 23.539], [5.352, 0.494, 19.849], [1.222, 1.86, 18.115], [3.622, 3.616, 14.578], [7.598, 8.41, 23.112], [2.347, 5.824, 22.017], [0.598, 8.411, 23.115], [0.598, 3.16, 23.114], [7.599, 6.937, 21.724], [5.15, 1.507, 15.731], [0.598, 9.662, 21.53], [8.905, 8.798, 16.366], [0.599, 1.689, 21.724], [5.849, 7.265, 23.538], [0.599, 4.412, 21.532], [5.944, 4.905, 18.21], [9.346, 9.704, 23.485], [4.057, 4.105, 18.212], [2.42, 0.225, 19.917], [9.178, 0.728, 19.74], [9.347, 2.013, 23.538], [9.392, 5.809, 19.853], [4.099, 8.41, 23.115], [7.597, 1.688, 21.724], [4.108, 3.021, 16.348], [5.847, 5.824, 22.016], [9.678, 8.375, 19.105], [9.438, 1.47, 17.18], [6.183, 6.065, 19.904], [1.785, 5.459, 14.622], [2.348, 7.264, 23.54], [7.814, 3.996, 17.552], [5.847, 0.575, 22.014], [9.348, 7.263, 23.54], [7.116, 0.784, 17.889], [2.366, 5.747, 19.965], [4.096, 4.41, 21.533], [9.012, 10.059, 17.94], [7.598, 9.661, 21.528], [0.933, 9.148, 19.56], [4.096, 9.66, 21.531], [7.351, 4.084, 13.816], [2.346, 9.705, 23.488], [2.347, 0.575, 22.015], [0.598, 6.938, 21.725], [9.348, 0.575, 22.013], [5.848, 2.014, 23.539], [5.847, 4.456, 23.49], [3.416, 1.64, 17.909], [2.029, 3.021, 19.608], [7.598, 3.16, 23.115], [4.098, 1.688, 21.725], [10.157, 3.176, 18.787], [4.098, 6.937, 21.728], [7.596, 4.411, 21.531], [2.345, 4.455, 23.491], [8.173, 2.425, 18.722], [9.348, 5.824, 22.015], [5.533, 7.626, 16.167], [1.341, 5.742, 17.703], [4.255, 7.129, 14.813], [7.734, 4.782, 15.505], [4.068, 2.582, 19.536], [9.347, 4.453, 23.488], [0.662, 10.306, 17.999], [0.639, 4.794, 15.965], [5.848, 9.706, 23.487], [0.654, 4.745, 19.474], [7.848, 7.139, 19.351], [4.098, 3.16, 23.116], [9.287, 1.73, 15.396], [7.258, 6.967, 15.075], [9.107, 3.029, 11.9], [9.531, 6.209, 15.716], [0.715, 4.546, 11.555], [4.201, 5.121, 12.605], [5.723, 4.436, 16.193], [10.324, 10.061, 13.377], [2.894, 6.504, 18.458], [8.043, 4.454, 12.194], [6.031, 9.5, 15.701], [1.993, 1.046, 11.229], [9.552, 3.552, 15.405], [1.676, 3.095, 16.61], [3.818, 9.618, 19.617], [3.154, 6.242, 13.815], [2.654, 8.215, 19.163], [4.83, 9.36, 18.145], [7.122, 6.605, 17.591]]}, "structure_after_r2SCAN": {"cell_angstrom": [10.5, 10.5, 29.0], "elements": "O O O O O Si O Si O O O O Si O Si O Si O Si O O O O Si O Si Si Si O Si O O O Si O Si Si O Si Si O O Si O O Si O Si O O O O O O O Si Si O O O O Si O O O O O O Si O O Si O O O O Hf O Hf Hf Hf Hf O O O O O O O Hf O O O O O O Hf O Hf Hf O O O O O O Hf O O O O Hf O Hf O O O Hf O Hf O O O O Hf O O O O O Hf Hf Hf O O Hf Hf O O Hf O Hf Hf Hf Al O O O Sr O O Al Al Al O Sr O O Al Al O O O", "tags": "1110100010101001100111111110100100011111110100100011001110100000010000101121112222212122212111212212111121221121212122222211221222121111121121121111111111111111111", "positions_angstrom": [[6.655, 4.727, 11.197], [2.229, 7.916, 10.202], [5.34, 6.994, 11.047], [7.817, 4.798, 8.226], [0.818, 2.745, 10.007], [1.522, 1.25, 6.475], [5.402, 3.393, 7.969], [4.64, 0.647, 6.606], [4.796, 6.461, 17.512], [2.52, 8.545, 5.655], [4.225, 4.703, 10.025], [1.077, 5.396, 6.956], [4.912, 10.399, 9.597], [9.558, 6.74, 8.187], [8.636, 4.002, 7.07], [9.8, 0.36, 11.95], [1.526, 7.98, 11.675], [3.071, 0.876, 6.361], [10.462, 2.067, 8.828], [1.452, 9.396, 12.457], [10.455, 7.572, 11.405], [7.435, 6.971, 9.421], [5.325, 2.668, 12.505], [9.107, 7.38, 12.301], [7.335, 1.256, 11.31], [9.04, 7.52, 15.208], [6.524, 10.06, 18.424], [1.106, 8.886, 6.372], [9.013, 5.883, 12.832], [4.436, 5.568, 5.974], [0.708, 10.421, 5.912], [9.279, 1.247, 9.594], [4.964, 9.688, 5.972], [10.241, 6.297, 6.768], [1.336, 2.779, 5.869], [6.537, 0.406, 14.896], [5.227, 5.374, 11.161], [7.664, 8.945, 18.746], [3.994, 3.449, 12.943], [5.943, 1.248, 12.084], [2.312, 6.863, 12.485], [9.227, 5.188, 10.451], [2.011, 4.146, 6.502], [5.968, 0.255, 13.348], [1.316, 8.785, 7.999], [4.153, 4.334, 8.454], [10.778, 0.603, 14.55], [5.995, 3.208, 6.444], [0.04, 7.7, 5.99], [4.352, 5.691, 7.595], [9.503, 8.295, 13.714], [8.03, 1.002, 14.851], [7.597, 3.036, 6.339], [9.241, 5.176, 6.1], [3.271, 10.098, 9.594], [8.937, 1.5, 11.199], [6.646, 7.829, 10.497], [9.753, 3.099, 7.811], [7.761, 8.076, 11.694], [5.626, 4.54, 5.58], [3.855, 8.33, 7.894], [4.02, 8.399, 6.264], [4.667, 7.1, 5.528], [5.421, 1.825, 5.84], [1.115, 1.322, 8.02], [5.972, 9.198, 9.865], [2.792, 3.655, 7.855], [5.012, 0.698, 8.19], [2.661, 8.774, 8.916], [3.067, 4.83, 5.46], [4.856, 0.795, 10.937], [8.626, 5.834, 9.155], [2.656, 3.061, 12.206], [6.508, 2.922, 19.166], [2.778, 1.86, 23.388], [5.726, 0.308, 19.672], [1.583, 1.749, 17.964], [3.822, 3.462, 14.514], [8.028, 8.258, 22.961], [2.776, 5.672, 21.866], [1.027, 8.259, 22.964], [1.028, 3.008, 22.963], [8.028, 6.785, 21.573], [5.552, 1.442, 15.667], [1.027, 9.51, 21.379], [9.248, 8.695, 16.26], [1.028, 1.536, 21.574], [6.279, 7.113, 23.387], [1.028, 4.26, 21.381], [6.317, 4.783, 18.095], [9.775, 9.552, 23.335], [4.429, 3.977, 18.116], [2.851, 0.089, 19.775], [9.6, 0.623, 19.604], [9.776, 1.86, 23.387], [9.81, 5.679, 19.709], [4.528, 8.258, 22.964], [8.026, 1.535, 21.573], [4.459, 2.925, 16.24], [6.277, 5.672, 21.865], [10.081, 8.264, 18.987], [9.782, 1.368, 17.034], [6.59, 5.935, 19.773], [2.076, 5.387, 14.556], [2.777, 7.111, 23.39], [8.163, 3.866, 17.399], [6.276, 0.422, 21.863], [9.777, 7.111, 23.389], [7.509, 0.654, 17.749], [2.781, 5.603, 19.82], [4.525, 4.258, 21.382], [9.398, 9.958, 17.822], [8.027, 9.509, 21.378], [1.338, 9.034, 19.398], [4.525, 9.508, 21.38], [7.544, 3.978, 13.698], [2.775, 9.553, 23.338], [2.777, 0.423, 21.864], [1.028, 6.786, 21.574], [9.777, 0.423, 21.862], [6.277, 1.862, 23.388], [6.277, 4.304, 23.34], [3.761, 1.521, 17.753], [2.402, 2.875, 19.47], [8.027, 3.007, 22.964], [4.528, 1.536, 21.574], [10.52, 3.076, 18.636], [4.527, 6.784, 21.577], [8.025, 4.259, 21.38], [2.774, 4.302, 23.34], [8.537, 2.322, 18.584], [9.778, 5.672, 21.865], [5.821, 7.57, 16.071], [1.692, 5.646, 17.576], [4.496, 7.132, 14.73], [8.027, 4.692, 15.342], [4.436, 2.428, 19.399], [9.777, 4.301, 23.337], [1.044, 10.196, 17.848], [0.931, 4.699, 15.866], [6.278, 9.553, 23.337], [1.059, 4.602, 19.335], [8.268, 7.01, 19.213], [4.527, 3.007, 22.965], [9.604, 1.657, 15.259], [7.525, 6.891, 14.991], [9.196, 2.975, 11.81], [9.838, 6.13, 15.568], [0.805, 4.549, 11.532], [4.346, 5.095, 12.59], [6.048, 4.341, 16.074], [10.472, 10.0, 13.301], [3.255, 6.373, 18.317], [8.164, 4.434, 12.062], [6.396, 9.424, 15.575], [2.019, 1.072, 11.215], [9.846, 3.47, 15.239], [1.981, 3.019, 16.501], [4.234, 9.474, 19.462], [3.366, 6.264, 13.741], [3.047, 8.085, 19.006], [5.23, 9.186, 17.96], [7.513, 6.473, 17.481]]}, "run_times": ["melt and quench of 2 cells with the learned potential PET-MAD, 64 runs (163 atoms): 3,071 to 5,896 s each on 4 vCPUs (AMD EPYC, Intel Xeon).", "r²SCAN relaxation, 128 runs (163 atoms): 116 to 960 s each on 16 vCPUs (AMD EPYC, Intel Xeon).", "HSE06 single point, 4 runs (163 atoms): 497 to 855 s each on 16 vCPUs (AMD EPYC, Intel Xeon)."]}